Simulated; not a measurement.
{"formula": "Sr2ScPaS6", "space_group": "P2_1/c", "property": "relaxed structure and formation energy", "method": {"name": "r²SCAN+rVV10", "program": "dft", "known_error": "On compounds of Pa to Cm in our tests, with or without rVV10, it missed over 50 measured formation enthalpies by 0.07 to 0.08 eV per atom and 147 volumes by 2.2% on average. Its competing phases and elements may have used any of our builds. Put on one zero, their energies agreed within 0.13 meV per atom in nine of ten, but about one magnetic run in fifty ended in another state."}, "notes": ["A learned potential took the relaxation's first steps, and DFT finished it. No distortion of lower symmetry was looked for, except any that an order of spins or orbitals brings, so the crystal may be unstable against one.", "The values with spin–orbit coupling rest on a further run, with no atom moved. All the others leave it out. With Pa to Cm we haven't tested the coupling's effect on the formation energy against measurement, and it can differ much between functionals and between programs.", "The hull is built from a list of measured and predicted phases of these elements, in the same method. Most of those were relaxed by a learned potential and then loosely by DFT, which in a few left the potential's cell as it was.", "In our tests the cohesive energies of 22 transition metals missed by 0.4 eV per atom on average, and a compound carries its elements' errors in proportion.", "In our tests the cohesive energies of Th to Cm missed by up to 1 eV per atom.", "A label such as S1 counts that element's sites, in the structure's order.", "Our list of phases has no other structure of this formula, so none was compared.", "Few compounds of Pa have been made, so a missing competing phase is likelier than usual.", "Protactinium has no stable isotope, so this crystal is radioactive.", "The gap in r²SCAN+rVV10 is typically 20 to 30% too narrow, by our tests.", "With spin–orbit coupling a gap in r²SCAN+rVV10 is usually too narrow, so it needn't be nearer the real one than the gap without."], "structure": {"cell": {"a": 6.817, "b": 7.264, "c": 11.971, "beta": 124.1}, "sites": [["Sr", "4e", 0.2225, 0.0791, 0.7482], ["Sc", "2a", 0, 0, 0], ["Pa", "2d", 0.5, 0, 0.5], ["S", "4e", 0.1347, 0.198, 0.4466], ["S", "4e", 0.253, 0.6938, 0.4463], ["S", "4e", 0.3506, 0.0271, 0.2461]], "relaxed_in": "r²SCAN+rVV10", "before_relaxation": {"source": "a calculated one from the Alexandria database", "space_group": "P2_1/c", "cell": {"a": 6.886, "b": 7.3, "c": 12.055, "beta": 124.14}, "sites": [["Sr", "4e", 0.2224, 0.0769, 0.7475], ["Sc", "2a", 0, 0, 0], ["Pa", "2d", 0.5, 0, 0.5], ["S", "4e", 0.1388, 0.1998, 0.4469], ["S", "4e", 0.2498, 0.6964, 0.4461], ["S", "4e", 0.3493, 0.0271, 0.2464]]}}, "values": {"formation_energy_eV_per_atom": -2.212, "energy_above_hull_meV_per_atom": 0, "cohesive_energy_eV_per_atom": 5.55, "band_gap_eV": 2.23, "gap_is_direct": true, "least_direct_gap_eV": 2.23, "density_g_per_cm3": 4.35, "volume_Å3_per_atom": 24.54, "magnetic_order": "none", "formation_energy_with_spin_orbit_eV_per_atom": -2.22, "band_gap_with_spin_orbit_eV": 2.06, "least_direct_gap_with_spin_orbit_eV": 2.06, "dimensions_of_bonding": 3, "is_polar": false, "nearest_neighbours_Å": {"Sc–S": 2.56, "Pa–S": 2.62, "Sr–S": 2.97}, "neighbours": {"Sr": "8 S at 2.97 to 3.49 Å [1 more S at 4.02 Å]", "Sc": "6 S (2 at 2.56, 2 at 2.57 and 2 at 2.59 Å) [ScS₆ octahedron]", "Pa": "6 S (2 at 2.62, 2 at 2.63 and 2 at 2.64 Å) [PaS₆ octahedron]", "S1": "1 Sc at 2.59 Å, 1 Pa at 2.63 Å and 3 Sr (1 at 3.01, 1 at 3.20 and 1 at 3.42 Å)", "S2": "1 Sc at 2.57 Å, 1 Pa at 2.64 Å and 3 Sr (1 at 3.01, 1 at 3.19 and 1 at 3.49 Å)", "S3": "1 Sc at 2.56 Å, 1 Pa at 2.62 Å and 2 Sr at 2.97 and 2.99 Å"}, "shortest_distances_of_other_pairs_Å": {"Sr–Sc": 3.93, "Sr–Pa": 3.95}, "lowest_mixture_of_other_formulas": [{"formula": "SrSc2S4", "space_group": "Pnma", "share_of_atoms": 0.35, "formation_energy_eV_per_atom": -2.341, "structure_is_from": "the Materials Project"}, {"formula": "Pa2S5", "space_group": "C2/c", "share_of_atoms": 0.35, "formation_energy_eV_per_atom": -1.776, "structure_is_from": "Alexandria"}, {"formula": "SrS", "space_group": "Fm-3m", "share_of_atoms": 0.3, "formation_energy_eV_per_atom": -2.489, "structure_is_from": "the Materials Project"}], "energy_above_that_mixture_meV_per_atom": -24}, "notes_on_the_results": {"notes": ["Through its 8 S, Sr shares faces with 1 Sc and 1 Pa, edges with 4 Sr, 2 Sc and 2 Pa, and corners with 6 Sr, 1 Sc and 1 Pa. Through its 6 S, Sc shares faces with 2 Sr, edges with 4 Sr, and corners with 2 Sr and 6 Pa. Through its 6 S, Pa shares faces with 2 Sr, edges with 4 Sr, and corners with 2 Sr and 6 Sc.", "The formation energy is relative to fcc Sr (ferromagnetic in r²SCAN+rVV10, unlike the real metal; the moments lower that metal by about 8 meV per Sr atom), hcp Sc (ferromagnetic in r²SCAN+rVV10, unlike the real metal; the moments lower that metal by about 40 meV per Sc atom), tetragonal Pa and orthorhombic S₈.", "No moments survive from a start with parallel spins.", "The band gap is direct, at the zone-boundary point k = (0.5, 0, 0). Here k is in the reciprocal axes of the conventional cell."]}, "run_times": {"relaxation_and_ground_state": ["The learned potential PET-MAD, first guess at the structure, which DFT may not use (20 atoms): 9 s on 4 vCPUs (AMD EPYC).", "r²SCAN+rVV10 single point, 2 runs (20 atoms): 13 s (24 k-points, spin-polarised) and 22 s (90 k-points) on 16 vCPUs (Intel Xeon).", "r²SCAN+rVV10 single point (20 atoms, 18 k-points): 23 s on 4 vCPUs (Intel Xeon).", "r²SCAN+rVV10 relaxation (20 atoms, 24 k-points, 5 steps): 15 s on 16 vCPUs (Intel Xeon).", "r²SCAN+rVV10 single point with band energies, 3 runs (20 atoms, 24 k-points): from 11 s (bands at 17 k-points) to 32 s (bands at 71 k-points) on 16 vCPUs (Intel Xeon), summing to 70 s.", "r²SCAN+rVV10+SOC single point with band energies, 2 runs (20 atoms, 18 k-points): 21 s (bands at 12 k-points) and 33 s (with a search for the band edges over many further k-points) on 16 vCPUs (Intel Xeon).", "Together these used 49 vCPU-minutes."]}}